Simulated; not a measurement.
{"material": "amorphous Ge₄₆As₁₈Se₃₆", "family": "selector and phase-change alloys", "design": {"base": "Ge", "second": "Se", "second_percent": 36, "third": "As", "third_percent": 18, "fourth": null, "fourth_percent": 0}, "nominal_atomic_percent": {"As": 18.0, "Ge": 46.0, "Se": 36.0}, "method": "One cell of this glass, which learned potentials quenched from the melt and DFT then relaxed. One cell's values scatter about the glass's. The melts were cooled under a load, which was chosen to bring six trial glasses near their measured densities. So fast a quench leaves more disorder than a real glass has, and the composition may really crystallise or unmix. VASP then calculated the cells in r²SCAN+rVV10 at one k-point, without spin. A cell counts as relaxed if no force is over 0.15 eV/Å. A learned potential proposes how the ions follow a strain or a field, and directions in which it slides are pinned. That can leave one cell's modulus a fifth too high. The moduli are Voigt's averages, an upper bound. Neighbours are counted within 0.4 Å of the sum of their covalent radii but not across four-membered rings, and their means are over the atoms. The mean bond length averages each kind of bond's median. The formation energy is from the elements' crystals and molecules, whose runs had their own cutoff and k-meshes, with no correction. The electrons' responses are plain r²SCAN's. The spectrum is of independent electrons on a finer mesh, with the empty bands raised by HSE06's shift. Tauc's line is fitted where α is 100,000 to 400,000 per cm. The index is at 1550 nm, from that spectrum alone. The index leaves out the defects' absorption, below the Tauc gap or under 0.25 eV in r²SCAN. A nearly gapless cell's index can be a fifth from the others'.", "check_against_measurements": {"summary": "Against measurements on chalcogenide films and glasses, this method's mean error, and its root-mean-square error in a change, were: density 3% low and 4% (32 cases, and 1 with no value); Young's modulus 14% low and 20% (32 cases); index 7% high and 11% (18 cases); dielectric constant κ 4% high and 24% (8 cases, and 2 with no value); Tauc gap 22% low and 29% (27 cases). Over amorphous materials of all sorts, they were 1% high and 2% for 50 bond lengths, and 1% high and 13% for 53 coordination numbers. Between like materials the Tauc gap did no better than predicting no change. There were too few cases to judge dielectric constant κ. No formation energy or thermal conductivity was compared.", "properties": {"density": {"bar": "met", "least_change_taken_as_resolved": "10%"}, "Young's modulus": {"bar": "missed, with an error in a change of 20%, against a bar of 13% and 44% for predicting no change", "least_change_taken_as_resolved": "22%"}, "refractive index": {"bar": "missed, with an error in a change of 11%, against a bar of 3.5% and 22% for predicting no change", "least_change_taken_as_resolved": "13%"}, "mean bond length": {"bar": "missed, with an error in a change of 2.7% among films, against a bar of 2% and 22% for predicting no change", "least_change_taken_as_resolved": "4%"}, "mean coordination number": {"bar": "missed, with an error in a change of 13% (15% among films), against a bar of 10% and 69% for predicting no change", "least_change_taken_as_resolved": "17%"}}, "failed": {"Tauc gap, between like materials": "an error in a change of 29%, against a bar of 9% and 24% for predicting no change"}}, "atoms_in_the_cell": {"As": 18, "Ge": 46, "Se": 36}, "density_g_per_cm3": 4.871, "youngs_modulus_gpa": 34.045, "mean_coordination": 3.14, "mean_bond_length_angstrom": 2.503, "formation_energy_ev_per_atom": -0.039, "static_dielectric_constant": 21.65, "refractive_index": 4.072, "tauc_gap_ev": 0.531, "bulk_modulus_gpa": 24.75, "shear_modulus_gpa": 13.396, "electronic_dielectric_constant": 13.657, "hse06_gap_between_levels_at_gamma_ev": 0.62, "failures": [], "structure_from_the_learned_potential": {"cubic_cell_side_angstrom": 13.664, "positions_angstrom": {"As": [[2.996, 10.553, 12.298], [5.153, 3.531, 2.338], [10.658, 13.578, 11.913], [7.348, 7.274, 8.253], [2.589, 8.291, 11.473], [4.882, 7.309, 11.239], [7.259, 8.548, 0.353], [2.111, 8.418, 2.11], [10.291, 9.342, 10.323], [6.471, 9.2, 11.78], [12.6, 12.693, 8.677], [0.305, 10.512, 6.076], [8.369, 8.948, 6.812], [12.375, 8.734, 9.05], [11.756, 9.624, 6.788], [4.783, 6.072, 13.401], [13.473, 8.105, 2.861], [7.542, 11.017, 3.823]], "Ge": [[9.647, 1.793, 13.183], [0.56, 2.545, 10.61], [5.024, 0.221, 7.807], [8.666, 12.863, 10.671], [13.61, 7.041, 5.278], [12.139, 3.014, 5.987], [5.403, 6.346, 6.389], [1.651, 0.069, 12.652], [7.266, 2.8, 0.186], [2.65, 10.827, 2.246], [3.822, 1.468, 2.272], [6.605, 12.296, 12.041], [3.309, 11.692, 10.136], [2.522, 7.065, 13.624], [12.066, 0.986, 10.117], [10.919, 4.128, 2.383], [4.366, 11.411, 0.593], [6.246, 9.795, 5.607], [3.216, 0.007, 5.955], [4.799, 2.405, 9.065], [2.813, 2.488, 6.148], [2.988, 3.641, 10.458], [8.828, 10.969, 9.038], [9.632, 1.018, 3.251], [6.412, 2.436, 4.348], [8.617, 5.041, 7.804], [13.292, 10.419, 3.742], [3.875, 0.101, 0.213], [9.235, 7.125, 5.51], [9.448, 9.809, 2.857], [12.976, 7.264, 12.151], [0.512, 12.988, 6.701], [0.591, 11.366, 12.242], [6.549, 10.645, 1.569], [0.004, 10.757, 9.8], [1.987, 3.635, 4.129], [10.345, 13.036, 5.357], [9.563, 5.496, 13.137], [8.189, 7.934, 10.484], [8.214, 1.049, 9.105], [3.386, 8.345, 4.213], [0.734, 5.265, 8.011], [10.677, 11.691, 7.546], [11.157, 10.672, 12.357], [10.553, 4.379, 9.785], [9.333, 9.914, 0.332]], "Se": [[12.561, 0.527, 5.15], [2.088, 10.417, 8.577], [5.684, 7.752, 4.141], [11.111, 11.484, 3.429], [7.357, 1.304, 2.182], [7.319, 0.37, 6.994], [4.829, 3.575, 6.879], [10.776, 5.941, 6.862], [0.65, 12.043, 2.281], [11.205, 1.722, 1.416], [7.934, 5.72, 11.451], [2.172, 0.141, 10.271], [7.525, 5.31, 5.442], [8.157, 12.149, 0.499], [4.13, 3.912, 12.589], [10.947, 3.688, 12.268], [0.607, 5.748, 13.656], [13.065, 4.736, 10.102], [3.426, 10.728, 4.504], [2.801, 5.71, 9.319], [13.48, 4.609, 4.265], [6.97, 2.899, 9.955], [5.542, 0.862, 12.388], [0.434, 2.046, 13.018], [10.45, 2.077, 8.537], [2.362, 7.126, 5.914], [8.559, 4.715, 1.462], [13.174, 9.559, 13.502], [3.428, 5.092, 2.95], [4.918, 0.258, 4.099], [9.926, 3.152, 4.472], [10.94, 7.263, 0.046], [0.954, 2.763, 7.615], [1.534, 1.754, 2.753], [5.452, 11.927, 9.209], [10.201, 7.59, 3.393]]}}, "structure_relaxed_by_dft": {"cubic_cell_side_angstrom": 13.694, "positions_angstrom": {"As": [[3.155, 10.484, 12.254], [5.142, 3.528, 2.304], [10.453, 13.44, 12.048], [7.268, 7.222, 8.239], [2.691, 8.225, 11.4], [5.016, 7.272, 11.272], [7.338, 8.611, 0.241], [2.022, 8.455, 2.095], [10.266, 9.314, 10.353], [6.56, 9.217, 11.647], [12.586, 12.691, 8.817], [0.217, 10.546, 6.163], [8.323, 8.932, 6.816], [12.345, 8.695, 9.082], [11.697, 9.658, 6.868], [4.852, 6.179, 13.531], [13.436, 8.145, 2.932], [7.42, 11.006, 3.739]], "Ge": [[9.625, 1.76, 13.266], [0.664, 2.464, 10.556], [4.994, 0.323, 7.789], [8.551, 12.796, 10.661], [13.679, 7.206, 5.39], [12.186, 3.065, 6.049], [5.485, 6.325, 6.271], [1.619, 13.694, 12.615], [7.319, 2.923, 0.132], [2.573, 10.862, 2.269], [3.795, 1.474, 2.265], [6.484, 12.36, 12.042], [3.342, 11.714, 10.1], [2.544, 7.107, 13.643], [12.048, 0.892, 10.417], [11.096, 4.013, 2.359], [4.302, 11.465, 0.594], [6.228, 9.676, 5.545], [3.212, 0.094, 5.884], [4.809, 2.461, 9.178], [2.927, 2.604, 6.132], [2.984, 3.785, 10.572], [8.751, 10.875, 9.033], [9.66, 0.915, 3.264], [6.444, 2.415, 4.274], [8.603, 5.009, 7.762], [13.228, 10.478, 3.831], [3.822, 0.128, 0.17], [9.202, 7.131, 5.465], [9.42, 9.884, 2.826], [13.115, 7.399, 12.193], [0.522, 13.048, 6.855], [0.767, 11.279, 12.237], [6.472, 10.626, 1.473], [13.651, 10.736, 9.866], [2.011, 3.745, 4.16], [10.356, 13.265, 5.644], [9.685, 5.477, 13.139], [8.25, 7.803, 10.44], [8.225, 1.009, 9.112], [3.418, 8.341, 4.137], [0.717, 5.31, 8.033], [10.659, 11.728, 7.668], [11.198, 10.711, 12.299], [10.598, 4.307, 9.788], [9.343, 10.101, 0.288]], "Se": [[12.644, 0.538, 5.261], [2.074, 10.32, 8.658], [5.725, 7.715, 3.968], [11.014, 11.529, 3.613], [7.407, 1.382, 2.131], [7.288, 0.429, 6.976], [4.923, 3.679, 6.963], [10.764, 5.985, 6.869], [0.611, 12.137, 2.443], [11.242, 1.622, 1.407], [7.91, 5.684, 11.62], [2.157, 0.125, 10.224], [7.599, 5.253, 5.341], [8.054, 12.228, 0.493], [4.241, 4.046, 12.683], [11.026, 3.63, 12.26], [0.647, 5.749, 13.64], [13.112, 4.688, 10.118], [3.451, 10.719, 4.485], [2.792, 5.824, 9.333], [13.513, 4.668, 4.381], [7.038, 2.874, 10.007], [5.461, 0.919, 12.351], [0.462, 1.99, 13.017], [10.512, 1.96, 8.665], [2.405, 7.178, 5.914], [8.716, 4.679, 1.448], [13.276, 9.708, 13.646], [3.451, 5.131, 2.881], [4.978, 0.261, 4.053], [10.045, 3.105, 4.484], [11.024, 7.291, 13.682], [1.069, 2.822, 7.616], [1.535, 1.799, 2.854], [5.447, 11.978, 9.096], [10.131, 7.626, 3.329]]}}, "run_times": ["melt and quench on a learned NEP in LAMMPS, and an anneal on PET-MAD-S 1.6, 6 runs (100 atoms): 940 to 1,323 s each on 4 vCPUs (AMD EPYC, Intel Xeon).", "r²SCAN+rVV10 relaxation in VASP, 6 runs (100 atoms): 602 to 1,118 s each on 16 vCPUs (AMD EPYC, Intel Xeon).", "r²SCAN response to a field in VASP, 4 runs (100 atoms): 2,609 to 4,479 s each on 16 vCPUs (AMD EPYC, Intel Xeon).", "r²SCAN+rVV10 force constants in VASP, 4 runs (100 atoms): 552 to 707 s each on 16 vCPUs (AMD EPYC).", "r²SCAN+rVV10 elastic constants in VASP, 6 runs (100 atoms): 608 to 1,210 s each on 16 vCPUs (AMD EPYC, Intel Xeon).", "HSE06 levels in VASP, 4 runs (100 atoms): 145 to 310 s each on 16 vCPUs (AMD EPYC, Intel Xeon).", "r²SCAN optical spectrum in VASP, 4 runs (100 atoms): 415 to 1,868 s each on 16 vCPUs (AMD EPYC)."]}